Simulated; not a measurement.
{"formula": "Rb2(PF6)F2", "space_group": "C2/m", "property": "relaxed structure and formation energy", "method": {"name": "r²SCAN", "program": "dft", "known_error": "On oxides and halides in our tests, it missed measured formation enthalpies by 0.07 eV per atom and volumes by 1% on average. Its competing phases and elements may have used any of our builds. Put on one zero, their energies agreed within 0.13 meV per atom in nine of ten, but about one magnetic run in fifty ended in another state."}, "notes": ["A learned potential took the relaxation's first steps, and DFT finished it. No distortion of lower symmetry was looked for, except any that an order of spins or orbitals brings, so the crystal may be unstable against one.", "The hull is built from a list of measured and predicted phases of these elements, in the same method. Most of those were relaxed by a learned potential and then loosely by DFT, which in a few left the potential's cell as it was.", "A label such as F1 counts that element's sites, in the structure's order.", "The formation energy is relative to bcc Rb, black P (measured enthalpies usually start from red P or else from white P, which lies higher) and F₂ molecules.", "Our list of phases has no other structure of this formula, so none was compared.", "Where the moments lie on non-metals, the gap in r²SCAN can be far narrower than a hybrid functional's.", "r²SCAN can choose the wrong magnetic order, or give one to a crystal that really has none."], "caution": "Some of these results are doubtful; see the notes after them.", "values": {"formation_energy_eV_per_atom": -2.697, "energy_above_hull_meV_per_atom": 62, "cohesive_energy_eV_per_atom": 3.78, "band_gap_eV": 2.37, "gap_is_direct": false, "least_direct_gap_eV": 2.4, "density_g_per_cm3": 2.96, "volume_Å3_per_atom": 18.05, "magnetic_order": "ferromagnetic", "kind_of_order_is_decided_in_this_method": false, "net_moment_μB_per_formula_unit": 1.0, "dimensions_of_bonding": 3, "is_polar": false, "nearest_neighbours_Å": {"P–F": 1.61, "F–F": 1.98, "Rb–F": 2.68}, "neighbours": {"Rb": "8 F at 2.68 to 3.11 Å", "P": "6 F (2 at 1.61 and 4 at 1.62 Å)", "F1": "1 P at 1.61 Å and 1 Rb at 2.85 Å", "F2": "1 F at 1.98 Å and 3 Rb (1 at 2.68, 1 at 2.70 and 1 at 2.73 Å)", "F3": "1 P at 1.62 Å and 2 Rb at 2.96 and 3.11 Å"}, "lowest_mixture_of_other_formulas": [{"formula": "RbPF6", "space_group": "R-3", "share_of_atoms": 0.727, "formation_energy_eV_per_atom": -3.03, "structure_is_by_analogy": true}, {"formula": "RbF2", "space_group": "I4/mmm", "share_of_atoms": 0.273, "formation_energy_eV_per_atom": -2.038, "structure_is_from": "Alexandria"}], "energy_above_that_mixture_meV_per_atom": 62}, "structure": {"cell": {"a": 10.668, "b": 7.884, "c": 4.865, "beta": 103.92}, "sites": [["Rb", "4i", 0.3209, 0, 0.5604], ["P", "2a", 0, 0, 0], ["F", "4i", 0.1081, 0, 0.8183], ["F", "4i", 0.4353, 0, 0.1153], ["F", "8j", 0.0804, 0.145, 0.2055]], "relaxed_in": "r²SCAN", "before_relaxation": {"source": "a calculated one from the Alexandria database", "space_group": "C2/m", "cell": {"a": 10.751, "b": 8.223, "c": 4.964, "beta": 103.56}, "sites": [["Rb", "4i", 0.3208, 0, 0.568], ["P", "2a", 0, 0, 0], ["F", "4i", 0.103, 0, 0.8047], ["F", "4i", 0.4347, 0, 0.1172], ["F", "8j", 0.0843, 0.1411, 0.1966]]}}, "notes_on_the_results": {"notes": ["The lowest orders that were compared lie within 1 meV per magnetic atom of each other, so in this method the crystal would order only below about 10 K, if at all, unless other pairs of spins couple more strongly.", "The magnetic order is undecided, since the lowest states are too close to rank with confidence.", "The band gap is indirect, from the zone-boundary point k = (1, 0, 0) to the zone-boundary point k = (1, 0, −0.5). Both edges of the gap belong to the minority spin. The least direct gap within one spin lies at the zone-boundary point k = (1, 0, 0). Here k is in the reciprocal axes of the conventional cell."]}, "run_times": {"relaxation_and_ground_state": ["The learned potential PET-MAD, first guess at the structure, which DFT may not use (11 atoms): 12 s on 4 vCPUs (AMD EPYC).", "r²SCAN single point, 14 runs: from 3 s (11 atoms, 32 k-points, light settings) to 24 s (22 atoms, 16 k-points, spin-polarised, light settings) on 4 vCPUs, summing to 2.6 min.", "r²SCAN single point, 5 runs (spin-polarised): from 7 s (22 atoms, 24 k-points, light settings) to 46 s (22 atoms, 128 k-points) on 16 vCPUs (Intel Xeon), summing to 89 s.", "r²SCAN relaxation (11 atoms, 45 k-points, spin-polarised, 6 steps): 9 s on 16 vCPUs (Intel Xeon).", "r²SCAN single point (11 atoms, 32 k-points, spin-polarised, light settings): 29 s on 4 vCPUs (Intel Xeon).", "r²SCAN single point with band energies, 2 runs (11 atoms, 256 k-points, spin-polarised): 15 s (bands at 25 k-points) and 26 s (bands at 104 k-points) on 16 vCPUs (Intel Xeon).", "Together these used 50 vCPU-minutes."]}}